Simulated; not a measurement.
{"formula": "MoPd12In3", "space_group": "P4/mmm", "property": "magnetocrystalline anisotropy and orbital moments", "method": {"name": "r²SCAN with spin–orbit coupling, in the projected form, by second variation, summed by tetrahedra", "program": "dft", "known_error": "On 20 ferromagnetic metals in our tests, given their measured structures and orders, it had the measured easy direction for 16 and the anisotropy constant within a factor of two for 10, but another order can reverse its sign. r²SCAN has no unique form for spins that can tilt. On 60 random magnets with small cells, in the DFT code but with smearing, older PAW data and coarser k-meshes, the spin–orbit part in its multicollinear form, which we trust less, differed from the projected form's by a median of 21%, and had the other sign for 6. In the projected form, second variation came within 10% of self-consistent runs for 56 of the 58 of those that had both."}, "notes": ["The anisotropy is for 0 K, and includes the dipolar energy. We haven't tested the orbital moments against measurements.", "An element's sites are numbered as they come in the structure.", "The remaining notes are on the crystal's structure and ground state.", "r²SCAN can give a metal moments that are too large, or that the real one lacks, and can choose the wrong order."], "caution": "The crystal's structure or ground state is in some doubt; see the notes after the results.", "structure": {"cell": {"a": 3.953, "c": 16.067}, "sites": [["Mo", "1a", 0, 0, 0], ["Pd", "1c", 0.5, 0.5, 0], ["Pd", "1d", 0.5, 0.5, 0.5], ["Pd", "2h", 0.5, 0.5, 0.2439], ["Pd", "4i", 0, 0.5, 0.1165], ["Pd", "4i", 0, 0.5, 0.3732], ["In", "1b", 0, 0, 0.5], ["In", "2g", 0, 0, 0.2504]], "relaxed_in": "r²SCAN", "starting_structure": "a calculated one from the Alexandria database"}, "values": {"anisotropy_constant_MJ_per_m3": 0.046, "anisotropy_energy_meV_per_magnetic_atom": 0.072, "easy_axis": "c", "direction_is_clear_of_the_k_point_error": true, "orbital_moments_μB": {"spins along c": {"Mo": 0.0, "Pd1": 0.01, "Pd4": -0.003}, "spins along a": {"Mo": -0.006, "Pd1": 0.009, "Pd4": 0.0}}}, "ground_state": {"method": "r²SCAN", "program": "dft", "energy_above_hull_meV_per_atom": 15, "magnetic_order": "ferromagnetic", "kind_of_order_is_decided_in_this_method": false}, "notes_on_the_results": {"notes": ["Spin–orbit coupling is added to the collinear state by second variation. In r²SCAN the spin moments within atomic spheres are Mo 0.62 μB.", "The easy axis is c. Spins at right angles to it, along a, cost 0.072 meV per magnetic atom more, so K = 0.046 MJ/m³, to within about 0.007 from the k-points and how they are summed.", "In meV per magnetic atom, the energy along a less that along c is made of +0.066 from spin–orbit coupling in second variation with smearing, +0.008 from removing the smearing and −0.002 from the dipolar fields between the atoms (without a sample's shape). Half the change in each element's spin–orbit energy is Mo −0.132, Pd +0.193, In −0.001. That splits what two elements cause together equally between them, and would add up to the first part if second order were exact.", "Orbital moments are means over a site's atoms, projected on orthogonalised (Löwdin) atomic orbitals, in second variation, and positive where parallel to the atom's spin.", "The dipolar part is summed over the spin density of the run without spin–orbit coupling. It leaves out each atom's field on itself, taking an atom to be all the points that lie nearest to it.", "In its projected form, r²SCAN sees the spin density only along the direction that is being tested, so a tilt of the spins away from that direction has no exchange field.", "The finest k-mesh has 1,600 points. The directions' energies are summed on it by tetrahedra, which have no smearing but converge more slowly with the k-mesh. The density, the spin and orbital moments and the elements' shares have a Gaussian smearing of 0.1 eV. The PAW data and the cutoff, of 495 eV, are the defaults of the DFT code.", "The remaining notes are on the crystal's structure and ground state.", "The magnetic order is undecided, since the lowest states are too close to rank with confidence."]}, "run_times": {"this_property": ["r²SCAN single point (16 atoms, 200 k-points, spin-polarised): 82 s on 8 vCPUs (Intel Xeon).", "NumPy and SciPy, dipolar sum over the spin density: 18 s on 8 vCPUs (Intel Xeon).", "r²SCAN single point with force-theorem magnetic anisotropy, continued from the converged state (16 atoms, 200 k-points, 1,600-point k-mesh for the non-self-consistent bands, spin-polarised): 11 min on 8 vCPUs (Intel Xeon).", "Together these used 1.8 vCPU-hours."]}}